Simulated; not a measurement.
{"formula": "Sc4Ni2RuGa", "space_group": "R-3m", "property": "relaxed structure and formation energy", "method": {"name": "r²SCAN", "program": "dft", "known_error": "On magnetic metals in our tests, it missed measured formation enthalpies by 0.08 eV per atom and volumes by 2% on average. Its competing phases and elements may have used any of our builds. Put on one zero, their energies agreed within 0.13 meV per atom in nine of ten, but about one magnetic run in fifty ended in another state."}, "notes": ["A learned potential took the relaxation's first steps, and DFT finished it. No distortion of lower symmetry was looked for, except any that an order of spins or orbitals brings, so the crystal may be unstable against one.", "The hull is built from a list of measured and predicted phases of these elements, in the same method. Most of those were relaxed by a learned potential and then loosely by DFT, which in a few left the potential's cell as it was.", "In our tests the cohesive energies of 22 transition metals missed by 0.4 eV per atom on average, and a compound carries its elements' errors in proportion.", "The states at the Fermi level are averaged over about 0.1 eV.", "A label such as Sc1 counts that element's sites, in the structure's order.", "Our list of phases has no other structure of this formula, so none was compared."], "caution": "Some of these results are doubtful; see the notes after them.", "values": {"formation_energy_eV_per_atom": -0.562, "energy_above_hull_meV_per_atom": 31, "cohesive_energy_eV_per_atom": 4.88, "band_gap_eV": 0.0, "states_at_fermi_level_per_eV_per_atom": 0.5, "unenhanced_sommerfeld_coefficient_mJ_per_K2_per_mol_of_atoms": 1.18, "density_g_per_cm3": 5.84, "volume_Å3_per_atom": 16.63, "magnetic_order": "ferromagnetic", "kind_of_order_is_decided_in_this_method": false, "net_moment_μB_per_formula_unit": 0.7, "dimensions_of_bonding": 3, "is_polar": false, "nearest_neighbours_Å": {"Sc–Ru": 2.7, "Sc–Ni": 2.72, "Sc–Ga": 2.81}, "neighbours": {"Sc1": "1 Ru at 2.70 Å, 4 Ni (3 at 2.75 and 1 at 2.90 Å), 3 Ga at 2.81 Å and 6 Sc (3 at 3.20 and 3 at 3.33 Å)", "Sc2": "4 Ni (1 at 2.72 and 3 at 2.80 Å), 3 Ru at 2.76 Å, 1 Ga at 2.87 Å and 6 Sc (3 at 3.14 and 3 at 3.20 Å)", "Ni": "8 Sc at 2.72 to 2.90 Å, 3 Ru at 3.21 Å and 3 Ga at 3.22 Å", "Ru": "8 Sc (2 at 2.70 and 6 at 2.76 Å) and 6 Ni at 3.21 Å", "Ga": "8 Sc (6 at 2.81 and 2 at 2.87 Å) and 6 Ni at 3.22 Å"}, "lowest_mixture_of_other_formulas": [{"formula": "Sc2NiRu", "space_group": "P4/mmm", "share_of_atoms": 0.5, "formation_energy_eV_per_atom": -0.584, "structure_is_from": "OQMD"}, {"formula": "Sc3Ga2", "space_group": "I4/mcm", "share_of_atoms": 0.208, "formation_energy_eV_per_atom": -0.643, "structure_is_from": "the Materials Project"}, {"formula": "Sc2Ni2Ga", "space_group": "Immm", "share_of_atoms": 0.208, "formation_energy_eV_per_atom": -0.615, "structure_is_by_analogy": true}, {"formula": "ScNi", "space_group": "Pm-3m", "share_of_atoms": 0.083, "formation_energy_eV_per_atom": -0.466, "structure_is_from": "the Materials Project"}], "energy_above_that_mixture_meV_per_atom": 31}, "structure": {"cell": {"a": 4.538, "c": 22.385}, "sites": [["Sc", "6c", 0, 0, 0.1207], ["Sc", "6c", 0, 0, 0.372], ["Ni", "6c", 0, 0, 0.2504], ["Ru", "3a", 0, 0, 0], ["Ga", "3b", 0, 0, 0.5]], "relaxed_in": "r²SCAN", "before_relaxation": {"source": "a calculated one from the Alexandria database", "space_group": "R-3m", "cell": {"a": 4.567, "c": 22.516}, "sites": [["Sc", "6c", 0, 0, 0.1205], ["Sc", "6c", 0, 0, 0.3717], ["Ni", "6c", 0, 0, 0.25], ["Ru", "3a", 0, 0, 0], ["Ga", "3b", 0, 0, 0.5]]}}, "notes_on_the_results": {"notes": ["The formation energy is relative to hcp Sc (ferromagnetic in r²SCAN, unlike the real metal; the moments lower that metal by about 40 meV per Sc atom), ferromagnetic fcc Ni, hcp Ru and α-Ga.", "The magnetic order is undecided, since the lowest states are too close to rank with confidence. DFT often gives a metal weak moments that the real one lacks, so this one's may not be real."]}, "run_times": {"relaxation_and_ground_state": ["The learned potential PET-OMat, first guess at the structure, which DFT may not use (8 atoms): 12 s on 4 vCPUs (AMD EPYC).", "r²SCAN single point, 4 runs: from 7 s (8 atoms, 256 k-points, light settings) to 34 s (16 atoms, 128 k-points, spin-polarised, light settings) on 4 vCPUs (AMD EPYC), summing to 62 s.", "r²SCAN single point, 5 runs (spin-polarised): from 12 s (8 atoms, 864 k-points) to 54 s (16 atoms, 432 k-points) on 16 vCPUs (AMD EPYC), summing to 2.1 min.", "r²SCAN relaxation, 2 runs (8 atoms, 256 k-points, spin-polarised, 5 steps): 12 to 13 s each on 16 vCPUs (AMD EPYC).", "r²SCAN single point, 2 runs (spin-polarised, light settings): 44 s (16 atoms, 128 k-points) and 77 s (8 atoms, 256 k-points) on 4 vCPUs (AMD EPYC).", "r²SCAN single point (16 atoms, 128 k-points, spin-polarised, light settings): 26 s on 16 vCPUs (AMD EPYC).", "r²SCAN single point with band energies (8 atoms, 864 k-points, bands at 180 k-points, spin-polarised): 21 s on 16 vCPUs (AMD EPYC).", "Together these used 65 vCPU-minutes."]}}